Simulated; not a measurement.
{"formula": "Mn3Sn", "space_group": "P6_3/mmc", "property": "dilute substitutional solute", "of": {"solute": "Ta"}, "method": {"name": "r²SCAN supercell, relaxed in a fixed cell and corrected for its strain", "program": "dft", "known_error": "In pure non-magnetic metals, plain r²SCAN missed 22 measured heats of solution by 0.13 eV on average and up to 0.5, 32 changes of volume by 0.6 Å³ and up to 3.8, with transition metals' the worst, and 18 bindings with a vacancy by 0.07 eV and up to 0.2, and all three heats at saturation were 0.3 to 0.7 eV too high; no compound was checked; no magnet was checked in this functional."}, "notes": ["Those differ slightly, which adds to the error of any difference between the runs, and can by itself fail a check.", "One atom of Ta took the place of one of Mn or Sn in an antiferromagnetic supercell of 64 atoms that repeats every 10.9 Å, and the atoms were relaxed in the fixed cell. Each of six unlike sites was calculated.", "No site between the atoms was calculated. Each relaxation kept its starting symmetry, so a lower form with less would have been missed. Zero-point motion and the entropy of vibrations are left out.", "The values leave out spin–orbit coupling.", "The remaining notes are on the crystal's structure and ground state.", "A real form can lie above another if it is made at high pressure or temperature. DFT can also misrank two forms, as r²SCAN puts rutile above anatase, and hcp Co above bcc.", "r²SCAN can give a metal moments that are too large, or that the real one lacks, and can choose the wrong order.", "r²SCAN's large moments on Mn made several metals' volumes over 5% too large in our tests."], "caution": "The crystal's structure or ground state is in some doubt; see the notes after the results.", "values": {"replaces": "Mn", "heat_of_solution_from_its_element_eV": 0.17, "chemical_potential_of_the_replaced_atom_for_that_heat_from_its_element_eV": 0.0, "heat_of_solution_at_saturation_eV": 0.43, "change_of_volume_Å3_per_solute_atom": 1.0, "solute_moment_μB": 0.6}, "structure": {"cell": {"a": 5.744, "c": 4.621}, "sites": [["Mn", "6h", 0.8381, 0.6762, 0.25], ["Sn", "2c", "1/3", "2/3", 0.25]], "relaxed_in": "r²SCAN", "starting_structure": "a measured one from the Crystallography Open Database"}, "ground_state": {"method": "r²SCAN", "program": "dft", "energy_above_hull_meV_per_atom": 17, "magnetic_order": "antiferromagnetic"}, "notes_on_the_results": {"notes": ["Its heat of solution on Mn is 0.17 eV, counted from bcc Ta (space group Im-3m). That is for the growth of the host that favours the solute most, with a chemical potential, counted from the element at 0 K, of 0.00 eV for Mn, in equilibrium with solid Mn₃Sn₂ from the Materials Project. It would be 0.22 eV on Mn, 0.31 eV on Mn, 0.39 eV on Mn, 0.40 eV on Sn and 0.82 eV on Sn, in the growth that favours each. At saturation the heat on Mn is 0.43 eV, with chemical potentials, counted from the elements at 0 K, of −0.26 eV for Ta and 0.00 eV for Mn, in equilibrium with solid Mn₃Sn₂ from the Materials Project and solid TaMn (structure by analogy). The higher that is, the less dissolves.", "Relaxing moves the nearest atoms: 8 Mn by between 0.05 Å inwards and 0.10 Å outwards; 4 Sn by 0.04 Å outwards on average. By the cell's stress and the host's bulk modulus, each atom of Ta would swell the crystal by 1.0 Å³, or 6% of a mean atom's volume. The Ta has a moment of 0.63 μB. A real solute's may fluctuate or be screened, which this calculation can't show, and its size and heat depend on it.", "The remaining notes are on the crystal's structure and ground state.", "The crystal lies 17 meV per atom above another structure of this formula, one built by analogy with a form of Ni₃Sn, in space group Pm-3m.", "A non-collinear magnetic order, of which none was calculated, is likely to be lower.", "In its magnetic order, a distortion strains the crystal by up to 0.4% and shifts atoms by up to 0.04 Å, which is averaged out in the structure that is given."]}, "run_times": {"this_property": ["Choice of a supercell: 2 s on 16 vCPUs (Intel Xeon).", "r²SCAN single point, 15 runs (spin-polarised): from 65 s (16 atoms, 756 k-points) to 8.8 min (64 atoms, 189 k-points) on 16 vCPUs (AMD EPYC), summing to 49 min.", "r²SCAN single point (64 atoms, 189 k-points, spin-polarised): 5.6 min on 32 vCPUs (AMD EPYC).", "r²SCAN relaxation in a fixed cell, 12 runs (64 atoms, 16 k-points, spin-polarised): from 93 s (4 steps) to 3.5 min (7 steps) on 16 vCPUs (AMD EPYC), summing to 26 min.", "r²SCAN single point, 5 runs (64 atoms, 16 k-points, spin-polarised): 5.0 to 5.7 min each on 16 vCPUs (AMD EPYC), summing to 27 min.", "Together these used 30 vCPU-hours.", "Its runs, timed or not, include those on the perfect crystal, but not any shared ones behind its elements' energies and its competing phases."]}}